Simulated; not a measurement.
{"formula": "SrFe12O19", "space_group": "P6_3/mmc", "property": "dielectric response", "method": {"name": "r²SCAN+U (U = 2.5 eV on Fe) finite displacements for the vibrations and the Born charges, by forces and Berry phases, and HSE06 perturbation theory for the electronic permittivity, at 0 K, in its magnetic order", "program": "dft", "known_error": "In our tests of this method on magnetic insulators in which HSE06 gave a value, most of them with a U, the electronic permittivity was typically 5% from the measured one (12 crystals, whose mean errors reached 10%), and the static one typically 7% (15, many measured at room temperature, whose mean errors reached 21%)."}, "notes": ["The indices and the reflectance, at normal incidence, hold well below the gap and above the vibrations, and the polarisability is by Clausius and Mossotti's relation. A single permittivity is a mean over directions, and the single index and the reflectance follow from the mean electronic permittivity. The principal indices are listed lowest first, and the birefringence is their spread.", "Tensors have x along a and y in the plane of a and b, and a Born tensor is that of the atom at its site's listed position, with a row for each direction of the field. An element's sites are numbered in the structure's order.", "The listed frequencies are harmonic, at Γ and transverse, with each degenerate set given once. Stability away from Γ wasn't calculated.", "The remaining notes are on the crystal's structure and ground state.", "In our tests on oxides, the gap in r²SCAN with a U missed measured ones by 0.5 eV on average, and was about as often too wide as too narrow.", "r²SCAN+U can choose the wrong magnetic order, or give one to a crystal that really has none."], "caution": "Some of these results are doubtful; see the notes after them.", "structure": {"cell": {"a": 5.901, "c": 23.041}, "sites": [["Sr", "2c", "1/3", "2/3", 0.25], ["Fe", "2a", 0, 0, 0], ["Fe", "2b", 0, 0, 0.25], ["Fe", "4f", "1/3", "2/3", 0.5272], ["Fe", "4f", "1/3", "2/3", 0.6909], ["Fe", "12k", 0.1688, 0.3376, 0.1092], ["O", "4e", 0, 0, 0.1521], ["O", "4f", "1/3", "2/3", 0.0553], ["O", "6h", 0.8181, 0.6362, 0.25], ["O", "12k", 0.1569, 0.3138, 0.5526], ["O", "12k", 0.4957, 0.9914, 0.1514]], "relaxed_in": "r²SCAN+U (U = 2.5 eV on Fe)", "starting_structure": "a measured one from the Crystallography Open Database"}, "values": {"static_permittivity": 24.2, "electronic_permittivity": 5.56, "ionic_permittivity": 18.6, "refractive_index": 2.36, "principal_refractive_indices": [2.263, 2.403, 2.403], "birefringence": 0.141, "reflectance_below_the_gap": 0.163, "electronic_polarisability_Å3_per_formula_unit": 50.0, "static_permittivity_tensor": [[22.3, 0, 0], [0, 22.3, 0], [0, 0, 28.0]], "electronic_permittivity_tensor": [[5.78, 0, 0], [0, 5.78, 0], [0, 0, 5.12]], "born_charges_e": [{"site": "Sr", "mean": 2.67, "tensor": [[2.44, 0, 0], [0, 2.44, 0], [0, 0, 3.14]]}, {"site": "Fe1", "mean": 3.66, "tensor": [[3.67, 0, 0], [0, 3.67, 0], [0, 0, 3.63]]}, {"site": "Fe2", "mean": 3.68, "tensor": [[3.55, 0, 0], [0, 3.55, 0], [0, 0, 3.93]]}, {"site": "Fe3", "mean": 3.24, "tensor": [[3.38, 0, 0], [0, 3.38, 0], [0, 0, 2.95]]}, {"site": "Fe4", "mean": 4.43, "tensor": [[4.35, 0, 0], [0, 4.35, 0], [0, 0, 4.6]]}, {"site": "Fe5", "mean": 3.51, "tensor": [[3.64, 0, 0], [0, 4.08, 0.31], [0, 0.22, 2.8]]}, {"site": "O1", "mean": -2.44, "tensor": [[-2.43, 0, 0], [0, -2.43, 0], [0, 0, -2.47]]}, {"site": "O2", "mean": -2.25, "tensor": [[-1.91, 0, 0], [0, -1.91, 0], [0, 0, -2.92]]}, {"site": "O3", "mean": -2.69, "tensor": [[-1.57, 0, 0], [0, -3.99, 0], [0, 0, -2.51]]}, {"site": "O4", "mean": -2.39, "tensor": [[-2.02, 0, 0], [0, -3.2, 0.23], [0, 0.32, -1.97]]}, {"site": "O5", "mean": -2.43, "tensor": [[-2.62, 0, 0], [0, -2.59, -0.8], [0, -0.83, -2.08]]}], "infrared_active_frequencies_cm-1": [59, 64, 111, 119, 163, 167, 198, 212, 214, 237, 283, 295, 299, 318, 335, 358, 363, 392, 426, 428, 452, 468, 497, 536, 549, 586, 602, 609, 669, 693], "permittivity_that_each_adds": [2.38, 3.23, 1.85, 0.01, 0.14, 0.09, 0.41, 0.27, 0.1, 0.15, 2.44, 1.47, 0.8, 0.99, 0.19, 0.79, 0.14, 0.04, 0.21, 1.51, 0.03, 0.05, 0.0, 0.13, 0.48, 0.53, 0.19, 0.03, 0.0, 0.0], "other_optical_frequencies_cm-1": [49, 51, 65, 73, 86, 86, 87, 97, 104, 129, 129, 135, 142, 144, 144, 151, 161, 169, 174, 186, 186, 187, 206, 208, 210, 211, 213, 219, 235, 236, 258, 264, 271, 276, 276, 285, 285, 285, 302, 313, 316, 316, 318, 323, 325, 334, 344, 345, 353, 354, 360, 361, 382, 387, 399, 403, 409, 412, 427, 428, 429, 450, 450, 452, 452, 452, 453, 453, 457, 470, 477, 490, 507, 507, 515, 534, 535, 535, 550, 550, 552, 587, 610, 611, 613, 613, 614, 663, 670, 685, 687, 693, 694, 696, 730, 730], "highest_polar_longitudinal_frequency_cm-1": 716}, "measured": ["Measured on SrFe12O19 (hexagonal M-type hexaferrite, P63/mmc): highest zone-centre phonon 734 cm⁻¹ (film, 300 K, Raman)."], "ground_state": {"method": "r²SCAN+U", "program": "dft", "energy_above_hull_meV_per_atom": 1, "magnetic_order": "ferrimagnetic"}, "notes_on_the_results": {"notes": ["Perturbation theory here doesn't take r²SCAN with spin, so the electronic permittivity is HSE06's, on the same structure. The field's k-mesh was a little too coarse. So HSE06's response is corrected by half of the change that PBEsol+U shows from that mesh to a converged one, since HSE06's electronic permittivity changed by about that share in our tests. Uncorrected, the mean electronic permittivity is 5.51.", "Of the 18.6 that the ions add to the mean permittivity, 3.23 comes from the vibration at 64 cm⁻¹ (kinetic energy 86% Sr), 2.44 from that at 283 cm⁻¹ (83% O and 16% Fe) and 2.38 from that at 59 cm⁻¹ (76% Fe and 23% Sr). The polar vibrations' mean frequency, weighted by what each adds and taken over inverse squares, is 103 cm⁻¹.", "The lowest optical vibration's kinetic energy is 70% Fe and 30% O, and the highest one's 99% O.", "The structure's symmetry forbids piezoelectricity.", "For comparison, the crystal was relaxed again and calculated wholly in PBEsol, with a U of 3.5 eV on Fe. Its volume there is 0.9% smaller. Its gap on the k-mesh is then 1.12 eV. That gives a mean electronic permittivity of 7.79 and a static one of 29.6, with the lowest vibration at 44 cm⁻¹. That relaxation, and any run in PBEsol with phonons or Berry phases, count in this record's times, but not in its values."]}, "run_times": {"this_property": ["r²SCAN+U finite-difference Γ-point phonons with their ground state (64 atoms, 50 k-points, spin-polarised): 86 min on 16 vCPUs (AMD EPYC).", "r²SCAN+U single point with Berry-phase polarisation, 29 runs (64 atoms, 50 k-points, spin-polarised): 3.0 to 35 min each on 32 vCPUs, summing to 4.6 h.", "HSE06 single point (64 atoms, 9 k-points, spin-polarised): 3.0 min on 16 vCPUs (Intel Xeon).", "HSE06 DFPT permittivity and Born charges with their ground state (64 atoms, 9 k-points, spin-polarised): 31 min on 32 vCPUs (AMD EPYC).", "PBEsol+U single point (64 atoms, 16 k-points, spin-polarised): 29 s on 4 vCPUs (AMD EPYC).", "PBEsol+U single point, 2 runs (64 atoms, 98 k-points, spin-polarised): 62 to 80 s each on 16 vCPUs.", "PBEsol+U single point with band energies, 6 runs (64 atoms, 98 k-points, spin-polarised): from 39 s (bands at 3 k-points) to 2.5 min (bands at 10 k-points) on 16 vCPUs, summing to 7.5 min.", "PBEsol+U DFPT permittivity and Born charges with their ground state (64 atoms, 9 k-points, spin-polarised): 7.7 min on 16 vCPUs (AMD EPYC).", "PBEsol+U DFPT permittivity and Born charges with their ground state (64 atoms, 50 k-points, 72-point k-mesh for the field's response in a reduced basis, spin-polarised): 13 min on 32 vCPUs (AMD EPYC).", "PBEsol+U relaxation (64 atoms, 16 k-points, spin-polarised, 5 steps): 26 s on 16 vCPUs (AMD EPYC).", "PBEsol+U DFPT Γ-point phonons, permittivity and Born charges with their ground state (64 atoms, 54 k-points, 80-point k-mesh for the field's response in a reduced basis, spin-polarised): 1.9 h on 32 vCPUs (AMD EPYC).", "Together these used 261 vCPU-hours."]}}